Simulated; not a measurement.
{"formula": "Eu2(AsO4)(CO3)", "space_group": "P-1", "property": "Bader charges", "method": {"name": "r²SCAN, with Bader's analysis of the density", "program": "our DFT code", "known_error": "In our tests on over 100 crystals, our DFT code's and VASP's mean charges of an element differed by 0.01 e in the median, and by about 0.3 e at most, in perchlorates, where our DFT code's match a calculation with all the electrons."}, "notes": ["Sites are numbered by element in the order of the structure's list, and are given only where an element's atoms differ by 0.05 e or more.", "A Bader charge is not an oxidation state: in a salt it's usually smaller, and in an alloy it also counts how the atoms share the space.", "Our own script averages the atoms' charges, and gives any maximum of the density on a bond between two like atoms of a non-metal or metalloid to those atoms.", "Electrons between the atoms, as in an electride, count as an atom's unless the density has a maximum there.", "The remaining notes are on the crystal's structure and ground state.", "r²SCAN can make the volume of a compound of divalent Eu 5% too small. It also binds trivalent Eu too weakly, by about 0.6 eV for each Eu atom beyond its usual error, in our test against measurement.", "r²SCAN can choose the wrong magnetic order in a metal."], "caution": "The crystal's structure or ground state is in some doubt; see the notes after the results.", "structure": {"cell": {"a": 6.736, "b": 6.777, "c": 7.032, "alpha": 95.16, "beta": 117.22, "gamma": 91.21}, "sites": [["Eu", "2i", 0.2031, 0.3634, 0.2973], ["Eu", "2i", 0.2538, 0.1047, 0.7983], ["C", "2i", 0.3262, 0.5983, 0.77], ["As", "2i", 0.2516, 0.8508, 0.2745], ["O", "2i", -0.011, 0.2804, 0.9061], ["O", "2i", 0.1597, 0.0246, 0.4018], ["O", "2i", 0.1908, 0.7316, 0.7621], ["O", "2i", 0.2411, 0.4243, 0.665], ["O", "2i", 0.4077, 0.6893, 0.4371], ["O", "2i", 0.3793, 0.9763, 0.161], ["O", "2i", 0.4618, 0.3651, 0.124]], "relaxed_in": "r²SCAN", "starting_structure": "a guess, made by putting other elements into another crystal's structure, and relaxing or resizing it with learned potentials"}, "values": {"mean_charges_e": {"Eu": 1.98, "C": 2.37, "As": 2.81, "O": -1.31}, "charges_of_unlike_sites_e": {"O1": -1.31, "O2": -1.31, "O3": -1.33, "O4": -1.33, "O5": -1.27, "O6": -1.28, "O7": -1.32}, "mean_basin_volumes_Å3": {"Eu": 16.2, "C": 2.9, "As": 7.7, "O": 14.1}}, "ground_state": {"method": "r²SCAN", "program": "our DFT code", "energy_above_hull_meV_per_atom": 0, "magnetic_order": "ferromagnetic", "kind_of_order_is_decided_in_this_method": false}, "notes_on_the_results": {"notes": ["The remaining notes are on the crystal's structure and ground state.", "Its Eu has a moment of about 6 μB, which marks it as trivalent, or nearly so. The real trivalent ion has no moment in its ground state, since its orbital moment, which is left out here, cancels its spin. r²SCAN also puts its one empty majority-spin 4f level at or just above the Fermi level, which closes any real gap or makes it far too narrow.", "The magnetic order is undecided, since the lowest states are too close to rank with confidence.", "The ground state's Fermi level lies less than 0.1 eV above a gap of about 0.4 eV, with 2 electrons between them for every 22 atoms, and less than 0.1 eV below a gap of about 2.3 eV, with 2 holes between them for every 22 atoms. r²SCAN puts europium's filled 4f states too high, which often closes a gap, and then makes its magnetic order unreliable. In that functional the crystal's electrons nearly fill whole bands, so the real one may well be a semiconductor."]}, "run_times": {"this_property": ["Our DFT code, r²SCAN single point with Bader charges (22 atoms, 336 k-points, spin-polarised): 6.8 min on 16 vCPUs (Intel Xeon)."]}}